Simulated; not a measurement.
{"material": "P4/mmm Ba₂Nb₅O₉(001) on P6₃/mmc Cr₂AlC(10-10)", "family": "joints between two conductors", "design": {"substrate": "Cr2AlC", "film": "Ba2Nb5O9", "fit": 1}, "method": "One abrupt interface between two stoichiometric slabs in vacuum, at 0 K, with the film strained to the substrate. Indices are on the axes of each space group's standard setting. Each crystal was relaxed beforehand in r²SCAN+rVV10 in VASP. The learned potential PET-MAD ranked its faces and endings, and with D3 chose the arrangement, and but for magnetic metals and some other magnets set the film's thinning and inner displacements and each slab's far face, which DFT holds as they are. r²SCAN+rVV10 in our DFT code (PAW, 480 eV, dipole correction) relaxed up to 6 Å on each side of the interface, and the same atoms of each slab alone, for up to three pairs of endings. The values are those of the pair with the highest work of separation less the cost of its two cuts, which is the potential's.", "check_against_measurements": {"summary": "The works were compared with published values for 30 pairs. The 6 pairs of solid elements, whose values rest on estimated surface energies, were 0.27 J/m² off (root mean square), but the 24 of a metal on a carbide, nitride or boride, mostly measured as liquid drops and then raised by 28% (the median by which the solid metals' calculated surface energies exceed their liquids' measured surface tensions), were 1.3 J/m² too high on average, and their differences hardly beat predicting none (1.15 against 1.26 J/m²). The work functions of 41 faces, nearly all of elements, were 0.31 eV off, and 0.11 eV too low on average. Works between other compounds, and the distance, are unchecked. About a fifth of the library was added after this comparison: most of its magnets, ordered alloys and semimetals, every crystal of over 24 atoms, and those with Pr, Nd or a noble gas.", "properties": {"work of separation": {"bar": "missed, with an error in a change of 1.18 J/m², against a bar of 0.45 and 1.44 for predicting no change", "least_change_taken_as_resolved": "1.45 J/m²"}, "contact potential": {"bar": "missed, with an error in a change of 0.41 eV, against a bar of 0.30 and 0.82 for predicting no change", "least_change_taken_as_resolved": "0.45 eV"}}}, "known_limit": "Where a line on other endings gives only their values, their warnings weren't printed. Such an ending may have a field, charge in its bands, next to no gap or rearranged atoms, as about half of those in a test of junctions did.", "warnings": ["Nothing tests whether the two crystals would react, or whether this interface could be grown. Other faces, endings or oxygen contents can give very different values."], "substrate": {"formula": "Cr2AlC", "space_group": "P6_3/mmc", "lattice_lengths_A": [2.824, 2.824, 12.603], "face": "(10-10)", "cells_in_the_ending": 1, "outer_planes_before_relaxing": "Al, Cr₂ at 0.8 Å, C₂ at 1.6 Å, Cr₂Al at 2.4 Å", "bare_work_function_eV": 4.44}, "film": {"formula": "Ba2Nb5O9", "space_group": "P4/mmm", "lattice_lengths_A": [4.168, 4.168, 12.203], "face": "(001)", "cells_in_the_ending": 1, "outer_planes_before_relaxing": "NbO₂, Nb₂O at 2.1 Å", "note": "The lattice lengths are the unstrained crystal's, and the bare levels the strained film's.", "bare_work_function_eV": 3.21}, "fit": "6 cells of Ba₂Nb₅O₉(001) on 3 of Cr₂AlC(10-10), with [100] along [1-210], in 106.8 Å² and 216 atoms; the film is strained by +1.6% and +0.8% in the plane and −0.6% along its normal", "values": {"work_of_separation_J_per_m2": 1.15, "shortest_distance_across_A": 1.8, "contact_potential_eV": -1.23}, "standard_errors": {}, "definitions": {"work_of_separation_J_per_m2": "The energy to part the interface into two relaxed slabs, with the film still strained.", "shortest_distance_across_A": "The shortest distance between an atom of the substrate and one of the film.", "contact_potential_eV": "The film's work function less the substrate's, on the bare faces that join."}, "search": ["the learned potential PET-MAD, with D3's dispersion, relaxed 32 placings of 2 pairs of endings, and has a work of separation of 1.33 J/m² for this one", "Cr₂AlC ends, before relaxing and in one cell of its face, in Al, Cr₂ at 0.8 Å, C₂ at 1.6 Å, Cr₂Al at 2.4 Å", "Ba₂Nb₅O₉ ends, before relaxing and in one cell of its face, in NbO₂, Nb₂O at 2.1 Å"], "other_endings": ["in the same DFT with Ba₂Nb₅O₉ ending in BaO, NbO₂ at 2.1 Å, which ranks 0.13 J/m² behind: contact potential −2.64 eV and work of separation 1.02 J/m² (its joined cell's furthest atom, of Al, moved 0.42 Å)"], "bonding": "shortest distance across 1.80 Å (O–Al, the film's atom first); contacts within 1.17 times their covalent radii and 0.7 Å of both atoms' shortest: O–Al 2.8 per nm² at 1.80–2.04 Å, O–Cr 3.7 per nm² at 2.27–2.28 Å, Nb–Cr 5.6 per nm² at 2.39–2.64 Å", "structure": {"cell_A": [[8.473, 0.0, 0.0], [0.0, 12.603, 0.0], [0.0, 0.0, 38.4]], "symbols": "Al Cr Cr C C Cr Cr Al Cr Cr Al C C Cr Cr Al Cr Cr Al C C Cr Cr Al Cr Cr Al C C Cr Cr Al Cr Cr Al C C Cr Cr Al Al Cr Cr C C Cr Cr Al Cr Cr Al C C Cr Cr Al Cr Cr Al C C Cr Cr Al Cr Cr Al C C Cr Cr Al Cr Cr Al C C Cr Cr Al Al Cr Cr C C Cr Cr Al Cr Cr Al C C Cr Cr Al Cr Cr Al C C Cr Cr Al Cr Cr Al C C Cr Cr Al Cr Cr Al C C Cr Cr Al Ba O Nb O O O Ba O O Nb Nb Nb O Nb O O Ba O Nb O O O Ba O O Nb Nb Nb O Nb O O Ba O Nb O O O Ba O O Nb Nb Nb O Nb O O Ba O Nb O O O Ba O O Nb Nb Nb O Nb O O Ba O Nb O O O Ba O O Nb Nb Nb O Nb O O Ba O Nb O O O Ba O O Nb Nb Nb O Nb O O", "substrate_atoms": 120, "positions_from_the_learned_potential_A": [[0.0, 9.45, 7.06], [1.41, 7.42, 7.95], [1.41, 11.49, 7.96], [8.47, 0.09, 8.4], [0.0, 6.22, 8.4], [1.41, 5.28, 9.35], [1.41, 1.02, 9.35], [1.41, 9.45, 9.42], [0.0, 7.34, 10.14], [0.0, 11.56, 10.14], [8.47, 3.15, 10.02], [1.41, 0.04, 10.96], [1.41, 6.26, 10.96], [2.83, 5.21, 11.78], [2.83, 1.1, 11.78], [2.82, 9.45, 11.79], [1.41, 7.36, 12.58], [1.41, 11.54, 12.57], [1.41, 3.15, 12.55], [0.0, 0.0, 13.38], [0.0, 6.3, 13.38], [1.42, 5.24, 14.19], [1.42, 1.07, 14.19], [1.42, 9.45, 14.22], [0.01, 7.41, 14.97], [0.01, 11.5, 14.97], [0.01, 3.15, 14.93], [1.43, 12.57, 15.8], [1.43, 6.34, 15.8], [2.82, 5.26, 16.64], [2.83, 1.04, 16.64], [2.82, 9.46, 16.89], [1.45, 7.29, 17.42], [1.45, 11.63, 17.42], [1.4, 3.15, 17.32], [0.0, 12.45, 18.33], [8.47, 6.46, 18.33], [1.32, 5.25, 19.01], [1.32, 1.06, 19.01], [8.34, 3.15, 19.56], [2.83, 9.45, 7.06], [4.24, 7.42, 7.95], [4.24, 11.49, 7.96], [2.82, 0.09, 8.4], [2.83, 6.22, 8.4], [4.24, 5.28, 9.35], [4.24, 1.02, 9.35], [4.24, 9.45, 9.42], [2.82, 7.34, 10.14], [2.83, 11.56, 10.14], [2.82, 3.15, 10.02], [4.24, 0.04, 10.96], [4.24, 6.26, 10.96], [5.65, 5.21, 11.78], [5.65, 1.1, 11.78], [5.65, 9.45, 11.79], [4.24, 7.36, 12.58], [4.24, 11.54, 12.57], [4.24, 3.15, 12.55], [2.82, 0.0, 13.38], [2.82, 6.3, 13.38], [4.23, 5.24, 14.19], [4.23, 1.07, 14.19], [4.23, 9.45, 14.22], [2.83, 7.41, 14.99], [2.83, 11.5, 14.99], [2.82, 3.15, 14.96], [4.23, 12.58, 15.79], [4.22, 6.34, 15.8], [5.64, 5.27, 16.6], [5.64, 1.03, 16.6], [5.6, 9.46, 16.73], [4.2, 7.29, 17.42], [4.2, 11.64, 17.41], [4.25, 3.15, 17.32], [2.82, 12.57, 18.44], [2.82, 6.34, 18.44], [4.33, 5.25, 19.0], [4.33, 1.06, 19.01], [2.82, 3.15, 19.56], [5.65, 9.45, 7.06], [7.06, 7.42, 7.95], [7.06, 11.49, 7.96], [5.65, 0.09, 8.4], [5.65, 6.22, 8.4], [7.06, 5.28, 9.35], [7.06, 1.02, 9.35], [7.06, 9.45, 9.42], [5.65, 7.34, 10.14], [5.65, 11.56, 10.14], [5.65, 3.15, 10.02], [7.06, 0.04, 10.96], [7.06, 6.26, 10.96], [0.0, 5.21, 11.78], [0.0, 1.1, 11.78], [8.47, 9.45, 11.79], [7.06, 7.36, 12.58], [7.06, 11.54, 12.57], [7.06, 3.15, 12.55], [5.65, 0.0, 13.38], [5.65, 6.3, 13.38], [7.06, 5.24, 14.19], [7.06, 1.07, 14.19], [7.06, 9.45, 14.22], [5.64, 7.41, 14.97], [5.64, 11.5, 14.97], [5.64, 3.15, 14.93], [7.06, 12.55, 15.79], [7.06, 6.36, 15.8], [0.01, 5.27, 16.6], [0.01, 1.03, 16.6], [0.05, 9.46, 16.73], [7.06, 7.39, 17.37], [7.06, 11.53, 17.37], [7.06, 3.15, 17.2], [5.65, 12.45, 18.33], [5.65, 6.47, 18.33], [7.06, 5.24, 18.66], [7.06, 1.07, 18.66], [5.78, 3.16, 19.55], [0.72, 3.15, 31.18], [2.82, 1.05, 31.34], [2.83, 1.05, 29.38], [0.71, 1.05, 29.39], [2.83, 3.15, 29.39], [2.82, 1.05, 27.41], [0.71, 3.16, 27.26], [0.7, 1.06, 25.38], [2.83, 3.15, 25.44], [2.83, 1.06, 25.25], [0.73, 1.05, 23.26], [2.83, 3.16, 23.33], [0.7, 3.15, 23.21], [2.83, 0.88, 21.19], [0.72, 0.95, 21.13], [2.83, 3.15, 21.35], [0.72, 11.56, 31.18], [2.82, 9.45, 31.34], [2.83, 9.45, 29.38], [0.71, 9.46, 29.39], [2.83, 11.55, 29.39], [2.82, 9.45, 27.41], [0.71, 11.56, 27.26], [0.71, 9.45, 25.42], [2.82, 11.56, 25.43], [2.83, 9.46, 25.29], [0.66, 9.45, 23.24], [2.83, 11.48, 23.31], [0.7, 11.56, 23.32], [2.83, 9.46, 21.3], [0.71, 9.45, 21.2], [2.82, 11.5, 21.25], [0.72, 7.35, 31.18], [2.82, 5.25, 31.34], [2.83, 5.25, 29.38], [0.71, 5.25, 29.39], [2.83, 7.35, 29.39], [2.82, 5.25, 27.41], [0.71, 7.36, 27.26], [0.7, 5.25, 25.38], [2.83, 7.35, 25.43], [2.83, 5.25, 25.25], [0.73, 5.25, 23.26], [2.83, 7.43, 23.31], [0.7, 7.35, 23.32], [2.83, 5.44, 21.18], [0.73, 5.35, 21.13], [2.82, 7.41, 21.25], [4.95, 3.15, 31.18], [7.05, 1.05, 31.34], [7.06, 1.05, 29.38], [4.94, 1.05, 29.39], [7.07, 3.15, 29.39], [7.06, 1.05, 27.41], [4.95, 3.16, 27.26], [4.95, 1.06, 25.38], [7.06, 3.15, 25.4], [7.06, 1.07, 25.23], [4.93, 1.05, 23.26], [7.06, 3.15, 23.28], [4.95, 3.15, 23.2], [7.06, 0.88, 20.99], [4.92, 0.95, 21.13], [7.06, 3.16, 21.16], [4.95, 11.56, 31.18], [7.05, 9.45, 31.34], [7.06, 9.45, 29.38], [4.94, 9.46, 29.39], [7.07, 11.55, 29.39], [7.06, 9.45, 27.41], [4.95, 11.56, 27.26], [4.94, 9.45, 25.42], [7.06, 11.56, 25.4], [7.06, 9.46, 25.27], [4.98, 9.45, 23.24], [7.06, 11.47, 23.27], [4.95, 11.56, 23.32], [7.07, 9.46, 21.27], [4.94, 9.46, 21.2], [7.06, 11.5, 21.18], [4.95, 7.35, 31.18], [7.05, 5.25, 31.34], [7.06, 5.25, 29.38], [4.94, 5.25, 29.39], [7.07, 7.35, 29.39], [7.06, 5.25, 27.41], [4.95, 7.36, 27.26], [4.95, 5.25, 25.38], [7.06, 7.35, 25.4], [7.06, 5.25, 25.24], [4.93, 5.25, 23.26], [7.06, 7.43, 23.27], [4.95, 7.35, 23.32], [7.06, 5.43, 20.99], [4.93, 5.35, 21.13], [7.06, 7.41, 21.18]], "relaxed_positions_A": [[0.0, 9.45, 7.06], [1.41, 7.42, 7.95], [1.41, 11.49, 7.96], [8.47, 0.09, 8.4], [0.0, 6.22, 8.4], [1.41, 5.28, 9.35], [1.41, 1.02, 9.35], [1.41, 9.45, 9.42], [0.0, 7.34, 10.14], [0.0, 11.56, 10.14], [8.47, 3.15, 10.02], [1.41, 0.04, 10.96], [1.41, 6.26, 10.96], [2.83, 5.21, 11.78], [2.83, 1.1, 11.78], [2.82, 9.45, 11.79], [1.41, 7.36, 12.58], [1.41, 11.54, 12.57], [1.41, 3.15, 12.55], [0.0, 0.0, 13.38], [0.0, 6.3, 13.38], [1.42, 5.25, 14.2], [1.42, 1.05, 14.2], [1.42, 9.45, 14.24], [0.02, 7.39, 14.98], [0.02, 11.51, 14.98], [0.02, 3.15, 14.94], [1.43, 12.57, 15.84], [1.43, 6.33, 15.84], [2.82, 5.23, 16.65], [2.82, 1.07, 16.65], [2.82, 9.45, 16.87], [1.44, 7.29, 17.48], [1.44, 11.62, 17.48], [1.35, 3.15, 17.35], [-0.01, 12.47, 18.35], [8.46, 6.43, 18.35], [1.31, 5.21, 19.01], [1.31, 1.09, 19.01], [8.33, 3.15, 19.65], [2.83, 9.45, 7.06], [4.24, 7.42, 7.95], [4.24, 11.49, 7.96], [2.82, 0.09, 8.4], [2.83, 6.22, 8.4], [4.24, 5.28, 9.35], [4.24, 1.02, 9.35], [4.24, 9.45, 9.42], [2.82, 7.34, 10.14], [2.83, 11.56, 10.14], [2.82, 3.15, 10.02], [4.24, 0.04, 10.96], [4.24, 6.26, 10.96], [5.65, 5.21, 11.78], [5.65, 1.1, 11.78], [5.65, 9.45, 11.79], [4.24, 7.36, 12.58], [4.24, 11.54, 12.57], [4.24, 3.15, 12.55], [2.82, 0.0, 13.38], [2.82, 6.3, 13.38], [4.23, 5.25, 14.2], [4.23, 1.05, 14.2], [4.23, 9.45, 14.24], [2.82, 7.38, 15.0], [2.82, 11.52, 15.0], [2.82, 3.15, 14.98], [4.22, 12.57, 15.84], [4.22, 6.33, 15.84], [5.65, 5.26, 16.59], [5.65, 1.04, 16.59], [5.6, 9.45, 16.8], [4.21, 7.29, 17.47], [4.21, 11.62, 17.47], [4.29, 3.15, 17.35], [2.82, 12.59, 18.48], [2.82, 6.31, 18.48], [4.34, 5.21, 19.01], [4.34, 1.09, 19.01], [2.82, 3.15, 19.58], [5.65, 9.45, 7.06], [7.06, 7.42, 7.95], [7.06, 11.49, 7.96], [5.65, 0.09, 8.4], [5.65, 6.22, 8.4], [7.06, 5.28, 9.35], [7.06, 1.02, 9.35], [7.06, 9.45, 9.42], [5.65, 7.34, 10.14], [5.65, 11.56, 10.14], [5.65, 3.15, 10.02], [7.06, 0.04, 10.96], [7.06, 6.26, 10.96], [0.0, 5.21, 11.78], [0.0, 1.1, 11.78], [8.47, 9.45, 11.79], [7.06, 7.36, 12.58], [7.06, 11.54, 12.57], [7.06, 3.15, 12.55], [5.65, 0.0, 13.38], [5.65, 6.3, 13.38], [7.06, 5.25, 14.2], [7.06, 1.05, 14.2], [7.06, 9.45, 14.26], [5.63, 7.39, 14.98], [5.63, 11.51, 14.98], [5.63, 3.15, 14.94], [7.06, 12.54, 15.81], [7.06, 6.37, 15.81], [0.0, 5.26, 16.59], [0.0, 1.04, 16.59], [0.05, 9.45, 16.8], [7.06, 7.37, 17.41], [7.06, 11.53, 17.41], [7.06, 3.15, 17.21], [5.66, 12.47, 18.35], [5.66, 6.43, 18.35], [7.06, 5.19, 18.69], [7.06, 1.11, 18.7], [5.79, 3.15, 19.65], [0.72, 3.15, 31.21], [2.82, 1.05, 31.37], [2.83, 1.05, 29.41], [0.71, 1.05, 29.43], [2.83, 3.15, 29.42], [2.82, 1.05, 27.45], [0.71, 3.15, 27.3], [0.71, 1.05, 25.43], [2.83, 3.15, 25.47], [2.83, 1.06, 25.29], [0.72, 1.04, 23.31], [2.83, 3.15, 23.35], [0.7, 3.15, 23.26], [2.83, 0.86, 21.16], [0.72, 0.94, 21.21], [2.83, 3.15, 21.38], [0.72, 11.55, 31.21], [2.82, 9.45, 31.37], [2.83, 9.45, 29.41], [0.71, 9.45, 29.43], [2.83, 11.55, 29.42], [2.82, 9.45, 27.45], [0.71, 11.56, 27.3], [0.7, 9.45, 25.43], [2.83, 11.56, 25.46], [2.83, 9.45, 25.31], [0.7, 9.45, 23.28], [2.83, 11.51, 23.35], [0.71, 11.55, 23.35], [2.83, 9.46, 21.29], [0.72, 9.45, 21.25], [2.83, 11.49, 21.28], [0.72, 7.35, 31.21], [2.82, 5.25, 31.37], [2.83, 5.25, 29.41], [0.71, 5.25, 29.43], [2.83, 7.35, 29.42], [2.82, 5.25, 27.45], [0.71, 7.35, 27.3], [0.71, 5.25, 25.42], [2.83, 7.35, 25.46], [2.83, 5.24, 25.29], [0.71, 5.26, 23.31], [2.83, 7.4, 23.35], [0.71, 7.35, 23.35], [2.83, 5.45, 21.16], [0.72, 5.36, 21.2], [2.83, 7.42, 21.28], [4.95, 3.15, 31.21], [7.05, 1.05, 31.37], [7.06, 1.05, 29.41], [4.94, 1.05, 29.43], [7.07, 3.15, 29.42], [7.06, 1.05, 27.45], [4.95, 3.15, 27.3], [4.94, 1.05, 25.43], [7.06, 3.15, 25.44], [7.06, 1.06, 25.28], [4.93, 1.04, 23.31], [7.06, 3.15, 23.34], [4.95, 3.15, 23.26], [7.06, 0.86, 21.08], [4.93, 0.94, 21.21], [7.06, 3.15, 21.25], [4.95, 11.55, 31.21], [7.05, 9.45, 31.37], [7.06, 9.45, 29.41], [4.94, 9.45, 29.43], [7.07, 11.55, 29.42], [7.06, 9.45, 27.45], [4.95, 11.56, 27.3], [4.95, 9.45, 25.43], [7.06, 11.57, 25.46], [7.06, 9.45, 25.3], [4.95, 9.45, 23.28], [7.06, 11.52, 23.35], [4.94, 11.55, 23.35], [7.06, 9.45, 21.29], [4.94, 9.45, 21.25], [7.06, 11.5, 21.26], [4.95, 7.35, 31.21], [7.05, 5.25, 31.37], [7.06, 5.25, 29.41], [4.94, 5.25, 29.43], [7.07, 7.35, 29.42], [7.06, 5.25, 27.45], [4.95, 7.35, 27.3], [4.94, 5.25, 25.42], [7.06, 7.34, 25.46], [7.06, 5.24, 25.28], [4.94, 5.26, 23.31], [7.06, 7.39, 23.35], [4.94, 7.35, 23.35], [7.06, 5.44, 21.08], [4.94, 5.36, 21.21], [7.06, 7.4, 21.26]], "largest_force_eV_per_A": 0.067}, "run_times": ["structure search with the learned potential PET-MAD and D3 (216 atoms): 522 s on 16 vCPUs (AMD EPYC).", "r²SCAN+rVV10 relaxation of a slab in our DFT code, 5 runs (96 to 216 atoms): 356 to 3,787 s each on 16 vCPUs (AMD EPYC, Intel Xeon).", "r²SCAN+rVV10 single point of a slab in our DFT code (216 atoms): 974 s on 60 vCPUs (AMD EPYC).", "r²SCAN+rVV10 relaxation of a slab in our DFT code, 2 runs (120 to 216 atoms): 82 to 944 s each on 16 vCPUs (AMD EPYC).", "r²SCAN+rVV10 single point of a slab in our DFT code (120 atoms): 163 s on 16 vCPUs (Intel Xeon).", "r²SCAN+rVV10 single point of a slab in our DFT code, 2 runs (96 atoms): 364 to 679 s each on 16 vCPUs (AMD EPYC).", "r²SCAN+rVV10 single point of a slab in our DFT code (216 atoms): 235 s on 60 vCPUs (AMD EPYC)."]}